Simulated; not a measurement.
{"formula": "Cu2MgSiSe3S", "space_group": "Cm", "property": "large polarons", "method": {"name": "r²SCAN, by Fröhlich's model and Feynman's solution of it, from the band masses, the Born charges and the vibrations at Γ", "program": "dft", "known_error": "In our tests on six simple semiconductors and halides, the electrons' coupling lay within 20% of the value that follows from measurements in five (listed by Devreese, arXiv:cond-mat/0004497) and was half of it in CuCl (whose measured phonon we took from memory), and holes, edges of d or f bands and compounds of Pb, Bi or Po weren't tested."}, "notes": ["Spin–orbit coupling is left out. Where an edge is made of the levels of Se, other than s levels, it can change that carrier's mass severalfold, and the other values change with the mass.", "Masses are in electron masses, at the polar phonons' energy from each band edge, and α is the Fröhlich coupling. The model leaves out short-range forces, which can trap a carrier whatever its α.", "The remaining notes are on the crystal's structure and ground state.", "r²SCAN puts Cu's and Ag's filled d levels too high, so such a compound's gap is typically 0.6 to 1.1 eV too narrow, and can close."], "caution": "Some of these results are doubtful; see the notes after them.", "values": {"electron_frohlich_coupling": 0.294, "electron_polaron_binding_meV": 11, "electron_polaron_mass_m_e": 0.2, "hole_frohlich_coupling": 0.615, "hole_polaron_binding_meV": 24, "hole_polaron_mass_m_e": 0.98, "mean_longitudinal_polar_phonon_meV": 38}, "structure": {"cell": {"a": 7.922, "b": 7.937, "c": 6.629, "beta": 126.18}, "sites": [["Cu", "4b", 0, 0.2359, 0], ["Mg", "2a", 0.4812, 0, 0.4739], ["Si", "2a", 0.9988, 0, 0.4828], ["Se", "2a", 0.6395, 0, 0.2252], ["Se", "4b", 0.1235, 0.2298, 0.7423], ["S", "2a", 0.0955, 0, 0.2384]], "relaxed_in": "r²SCAN", "starting_structure": "a calculated one from the Open Quantum Materials Database"}, "ground_state": {"method": "r²SCAN", "program": "dft", "energy_above_hull_meV_per_atom": 20, "magnetic_order": "none"}, "notes_on_the_results": {"notes": ["ε∞ is 6.88 and ε₀ is 9.02, and 1/ε∞ − 1/ε₀, as a mean over directions, is 0.0346. The longitudinal polar modes that screen most lie between 21 and 59 meV.", "Electrons, at Γ: the conductivity mass is 0.19, and α uses ⟨√m⟩² = 0.19. Summed over the polar modes, α is 0.29, and with a mean phonon of 38 meV the length √(ħ/2mω) is 22.6 Å. The polaron is bound by 11.3 meV, and its mass is 0.20.", "Holes, at Γ: the conductivity mass is 0.87, and α uses ⟨√m⟩² = 0.85, over 2 bands. Summed over the polar modes, α is 0.61, and with a mean phonon of 38 meV the length √(ħ/2mω) is 10.8 Å. The polaron is bound by 23.8 meV, and its mass is 0.98. By direction and band, the masses run from about 0.25 to 2.7 or more, so one mass stands for them only roughly.", "With so narrow a calculated gap, ε∞ and a light band's mass can be far off, and the polarons' values with them."]}, "run_times": {"this_property": ["r²SCAN DFPT Γ-point phonons, permittivity and Born charges with their ground state (8 atoms, 128 k-points, further k-points of its own for the field's response): 67 s on 16 vCPUs (AMD EPYC).", "r²SCAN single point with band energies, 3 runs (8 atoms, 60 k-points): from 12 s (bands at 14 k-points) to 28 s (bands at 105 k-points) on 4 vCPUs (AMD EPYC), summing to 52 s.", "Together these used 21 vCPU-minutes."]}}